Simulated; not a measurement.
{"formula": "Sr3V2O8", "space_group": "R-3m", "property": "Seebeck coefficient against doping and temperature", "of": {"carriers": "holes"}, "method": {"name": "Boltzmann equation at a constant relaxation time, on HSE06's bands with spin–orbit coupling, as our own script fitted them to its levels and r²SCAN's", "program": "The DFT code and BoltzTraP2 26.3.1", "known_error": "In our only tests with gaps over 1 eV in r²SCAN, on three oxides and TiCoSb, whose gaps reach 2.2 eV, it fell short of all 14 measured coefficients, typically by a third."}, "notes": ["BoltzTraP2 interpolated the bands from 121 k-points that symmetry leaves distinct, and misses further points near the edges by about 1 meV.", "Each mass is that of one parabolic band with as many holes and the same conductivity or Seebeck coefficient.", "The values without an axis are for grains of all orientations side by side.", "While one sign of carrier conducts, the coefficient depends on how the relaxation time changes with energy, and not on its length. The second set of values has scattering in proportion to the density of states, which in doped crystals missed measurements by more, nearly always falling short, and sometimes had the wrong sign.", "Doping only moves the Fermi level in the static crystal's bands, which is crude at 10²¹ per cm³. Phonon drag and polarons are left out, and whether the crystal can be so doped or so heated isn't calculated.", "The remaining notes are on the crystal's structure and ground state.", "In our tests on thirteen oxides of pentavalent V, the gap in r²SCAN was from 13% narrower than the measured one to 30% wider, and more often wider."], "caution": "Some of these results are doubtful; see the notes after them.", "structure": {"cell": {"a": 5.609, "c": 20.119}, "sites": [["Sr", "3a", 0, 0, 0], ["Sr", "6c", 0, 0, 0.202], ["V", "6c", 0, 0, 0.4061], ["O", "6c", 0, 0, 0.322], ["O", "18h", 0.1659, 0.8341, 0.5652]], "relaxed_in": "r²SCAN", "starting_structure": "a measured one from the Crystallography Open Database"}, "values": {"net_doping_per_cm3": [1e+18, 1e+19, 1e+20, 1e+21], "seebeck_coefficient_microvolt_per_K": {"300 K": [739, 541, 345, 162], "600 K": [811, 613, 414, 218], "900 K": [844, 645, 447, 248]}, "seebeck_coefficient_with_scattering_by_density_of_states_microvolt_per_K": {"300 K": [659, 461, 270, 117], "600 K": [766, 568, 371, 182], "900 K": [810, 612, 414, 218]}, "seebeck_coefficient_by_axis_microvolt_per_K": {"a": {"300 K": [727, 529, 333, 153], "600 K": [803, 605, 407, 212], "900 K": [840, 642, 443, 246]}, "c": {"300 K": [782, 584, 386, 187], "600 K": [830, 631, 433, 232], "900 K": [851, 653, 454, 254]}}, "conductivity_over_relaxation_time_1e18_per_ohm_m_s": {"300 K": [0.011, 0.11, 1.1, 10], "600 K": [0.009, 0.09, 0.89, 8.5], "900 K": [0.0071, 0.071, 0.7, 6.7]}, "conductivity_over_relaxation_time_by_axis_1e18_per_ohm_m_s": {"a": {"300 K": [0.013, 0.13, 1.3, 11], "600 K": [0.0096, 0.096, 0.95, 8.9], "900 K": [0.0074, 0.074, 0.73, 6.9]}, "c": {"300 K": [0.0076, 0.076, 0.77, 8.5], "600 K": [0.0077, 0.077, 0.77, 7.7], "900 K": [0.0065, 0.065, 0.65, 6.3]}}, "fermi_level_below_the_valence_band_top_eV": {"300 K": [-0.15, -0.09, -0.03, 0.04], "600 K": [-0.37, -0.25, -0.13, 0.0], "900 K": [-0.61, -0.43, -0.25, -0.06]}, "conductivity_mass_in_electron_masses": {"300 K": [2.5, 2.5, 2.5, 2.7], "600 K": [3.1, 3.1, 3.2, 3.3], "900 K": [4.0, 4.0, 4.0, 4.2]}, "seebeck_mass_in_electron_masses": {"300 K": [6.7, 6.7, 6.8, 6.8], "600 K": [5.8, 5.8, 5.8, 5.6], "900 K": [5.0, 5.0, 5.0, 4.8]}, "highest_power_factor_over_relaxation_time_1e10_W_per_m_K2_s": {"300 K": 27, "600 K": 40, "900 K": 41}, "doping_at_that_power_factor_per_cm3": {"300 K": 1e+21, "600 K": 1e+21, "900 K": 1e+21}, "seebeck_coefficient_at_that_power_factor_microvolt_per_K": {"300 K": 162, "600 K": 218, "900 K": 248}, "gap_of_these_bands_eV": 5.29}, "ground_state": {"method": "r²SCAN", "program": "dft", "energy_above_hull_meV_per_atom": 0, "magnetic_order": "none"}, "notes_on_the_results": {"notes": ["The bands are r²SCAN's, corrected by a fit to HSE06's own levels at 36 k-points. Near the edges the fit misses a point that is left out of it by about 6 meV, on average.", "The bands have a gap of 5.29 eV, against a gap of 4.09 eV in r²SCAN with spin–orbit coupling.", "Within 0.3 eV of their top, the valence bands have maxima at Γ (one valley), at the zone-boundary point k = (0, 0, 1.5) (one valley, shared by 2 bands, 0.02 eV lower), at the zone-boundary point k = (0, 0, 1.5) (one valley, 0.27 eV lower) and at the zone-boundary point k = (0, 0.5, 1) (3 valleys, 0.30 eV lower). Here k is in the reciprocal axes of the conventional cell. Valleys with a barrier of under 15 meV between them count as one.", "The highest power factor is sought among the dopings of 10¹⁷ to 10²¹ per cm³ that give the coefficient the carriers' own sign, and leave the Fermi level within 0.5 eV of the gap. At 300, 600 and 900 K it is still rising at one of those limits."]}, "run_times": {"this_property": ["r²SCAN+SOC single point with band energies, 4 runs (13 atoms, 4×4×4 k-mesh): from 9 s (bands at 5 k-points) to 57 s (bands at 122 k-points) on 16 vCPUs (AMD EPYC), summing to 94 s.", "Gaussian-process model of a hybrid's correction to the bands, 3 runs: 1 to 2 s each on 4 vCPUs (Intel Xeon), summing to 4 s.", "HSE06+SOC single point with band energies, 2 runs (13 atoms, 25 k-points, light settings): 6.8 min (bands at 13 k-points) and 7.3 min (bands at 18 k-points) on 16 vCPUs (AMD EPYC).", "BoltzTraP2, band interpolation and Boltzmann transport (13 atoms, 12 bands, 121 irreducible k-points): 5 s on 4 vCPUs (Intel Xeon).", "BoltzTraP2, band interpolation and search for valleys (13 atoms, 12 bands, 121 irreducible k-points): 2 s on 4 vCPUs (Intel Xeon).", "Together these used 4.2 vCPU-hours."]}}